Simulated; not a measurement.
{"formula": "BaYF5", "space_group": "P4/mmm", "property": "effective masses", "method": {"name": "r²SCAN without spin–orbit coupling or phonons, as the bare bands' conductivity masses, averaged over each edge's carriers at 300 K", "program": "The DFT code and BoltzTraP2 26.3.1", "known_error": "We have no test on bands as narrow as its holes', whose masses depend strongly on the functional, and whose real carriers often hop as small polarons, while in our tests the electrons' masses of 12 semiconductors were 8% off HSE06's."}, "notes": ["A carrier's mass is the harmonic mean over directions.", "The distance to the next band is the least at one k-point, among the states within 0.1 eV of the edge.", "The remaining notes are on the crystal's structure and ground state.", "The gap of a halide in r²SCAN is typically 25 to 35% too narrow, by our tests."], "values": {"electron_mass_mₑ": 0.69, "electron_masses_by_direction_mₑ": {"in the ab plane": 0.57, "along c": 1.2}, "electron_density_of_states_mass_mₑ": 0.72, "effective_density_of_conduction_states_at_300_K_per_cm3": 1.5e+19, "conduction_bottom_at": "Γ", "distance_to_the_next_conduction_band_eV": 0.1, "hole_mass_mₑ": 5.1, "hole_masses_by_direction_mₑ": {"in the ab plane": 8.6, "along c": 2.8}, "hole_density_of_states_mass_mₑ": 8.1, "effective_density_of_valence_states_at_300_K_per_cm3": 5.8e+20, "valence_top_at": "Γ", "distance_to_the_next_valence_band_eV": 0.0}, "structure": {"cell": {"a": 3.859, "c": 6.629}, "sites": [["Ba", "1a", 0, 0, 0], ["Y", "1d", 0.5, 0.5, 0.5], ["F", "1c", 0.5, 0.5, 0], ["F", "4i", 0, 0.5, 0.3132]], "relaxed_in": "r²SCAN", "starting_structure": "a calculated one from the Alexandria database"}, "ground_state": {"method": "r²SCAN", "program": "dft", "energy_above_hull_meV_per_atom": 31, "magnetic_order": "none"}, "notes_on_the_results": {"notes": ["The remaining notes are on the crystal's structure and ground state.", "Another structure of this formula, one from the Materials Project in space group C2/c, lies 23 meV per atom below the crystal."]}, "run_times": {"this_property": ["r²SCAN single point with band energies, 5 runs (7 atoms, 100 k-points): from 9 s (bands at 65 k-points) to 12 s (bands at 320 k-points) on 4 vCPUs, summing to 52 s.", "BoltzTraP2, band interpolation and Boltzmann transport (7 atoms, 5 bands, 554 irreducible k-points): 8 s on 4 vCPUs (AMD EPYC).", "Together these used 4.0 vCPU-minutes."]}}